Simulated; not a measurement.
{"formula": "MgFe5Rh6", "space_group": "Immm", "property": "relaxed structure and formation energy", "method": {"name": "r²SCAN", "program": "dft", "known_error": "On magnetic metals in our tests, it missed measured formation enthalpies by 0.08 eV per atom and volumes by 2% on average. Its competing phases and elements may have used any of our builds. Put on one zero, their energies agreed within 0.13 meV per atom in nine of ten, but about one magnetic run in fifty ended in another state."}, "notes": ["A learned potential took the relaxation's first steps, and DFT finished it. No distortion of lower symmetry was looked for, except any that an order of spins or orbitals brings, so the crystal may be unstable against one.", "The hull is built from a list of measured and predicted phases of these elements, in the same method. Most of those were relaxed by a learned potential and then loosely by DFT, which in a few left the potential's cell as it was.", "In our tests the cohesive energies of 22 transition metals missed by 0.4 eV per atom on average, and a compound carries its elements' errors in proportion.", "The states at the Fermi level are averaged over about 0.1 eV.", "A label such as Fe1 counts that element's sites, in the structure's order.", "The formation energy is relative to hcp Mg, ferromagnetic bcc Fe and fcc Rh.", "Our list of phases has no other structure of this formula, so none was compared.", "r²SCAN puts the magnetic metals Cr, Fe and Co too low in energy beside many of their compounds, so one that has been made can seem unstable, most of all where that element is among its competing phases. In our tests, the formation energies of CoSb, Co₂P, Zr₂Co, HfCo₂, FeGe, FeSi and Cr₃Si lay about 0.1 to 0.2 eV per atom above measured ones, but those of Pt's alloys with Cr or Fe (CrPt₃, FePt, FePt₃ and Fe₃Pt) lay about as far below.", "The calculation leaves out spin–orbit coupling, which is strong on Rh, and can change or remove the moments, and with them the order and any gap.", "r²SCAN can give a metal moments that are too large, or that the real one lacks, and can choose the wrong order."], "structure": {"cell": {"a": 4.257, "b": 6.008, "c": 12.756}, "sites": [["Mg", "2a", 0, 0, 0], ["Fe", "2d", 0.5, 0, 0.5], ["Fe", "4i", 0, 0, 0.3332], ["Fe", "4j", 0.5, 0, 0.1651], ["Rh", "4h", 0, 0.2429, 0.5], ["Rh", "8l", 0, 0.2537, 0.1696]], "relaxed_in": "r²SCAN", "before_relaxation": {"source": "a guess, made by putting other elements into another crystal's structure, and relaxing or resizing it with learned potentials", "space_group": "Immm", "cell": {"a": 4.243, "b": 6.024, "c": 12.737}, "sites": [["Mg", "2a", 0, 0, 0], ["Fe", "2d", 0.5, 0, 0.5], ["Fe", "4i", 0, 0, 0.3336], ["Fe", "4j", 0.5, 0, 0.1658], ["Rh", "4h", 0, 0.2433, 0.5], ["Rh", "8l", 0, 0.2535, 0.1694]]}}, "values": {"formation_energy_eV_per_atom": -0.308, "energy_above_hull_meV_per_atom": 0, "cohesive_energy_eV_per_atom": 5.11, "band_gap_eV": 0.0, "states_at_fermi_level_per_eV_per_atom": 0.53, "unenhanced_sommerfeld_coefficient_mJ_per_K2_per_mol_of_atoms": 1.25, "density_g_per_cm3": 9.38, "volume_Å3_per_atom": 13.59, "magnetic_order": "ferromagnetic", "kind_of_order_is_decided_in_this_method": true, "net_moment_μB_per_formula_unit": 22.6, "dimensions_of_bonding": 3, "is_polar": false, "nearest_neighbours_Å": {"Fe–Rh": 2.58, "Mg–Rh": 2.63}, "neighbours": {"Mg": "8 Rh (4 at 2.63 and 4 at 2.65 Å) and 6 Fe (4 at 2.99 and 2 at 3.00 Å)", "Fe1": "8 Rh (4 at 2.58 and 4 at 2.62 Å), 2 Mg at 3.00 Å and 4 Fe at 3.01 Å", "Fe2": "8 Rh (4 at 2.58 and 4 at 2.59 Å) and 6 Fe (2 at 3.00, 2 at 3.01 and 2 at 3.02 Å)", "Fe3": "8 Rh (2 at 2.58, 2 at 2.61 and 4 at 2.62 Å), 2 Mg at 2.99 Å and 4 Fe (2 at 3.00 and 2 at 3.02 Å)", "Rh1": "6 Fe (4 at 2.58 and 2 at 2.61 Å), 2 Mg at 2.63 Å and 6 Rh (1 at 2.92, 4 at 3.03 and 1 at 3.09 Å)", "Rh2": "7 Fe (2 at 2.58, 2 at 2.59 and 3 at 2.62 Å), 1 Mg at 2.65 Å and 6 Rh (3 at 2.96, 2 at 3.03 and 1 at 3.05 Å)"}, "lowest_mixture_of_other_formulas": [{"formula": "MgFe3Rh4", "space_group": "R-3m", "share_of_atoms": 0.667, "formation_energy_eV_per_atom": -0.345, "structure_is_by_analogy": true}, {"formula": "FeRh", "space_group": "Pm-3m", "share_of_atoms": 0.333, "formation_energy_eV_per_atom": -0.235, "structure_is_from": "the Materials Project"}], "energy_above_that_mixture_meV_per_atom": 0}, "notes_on_the_results": {"notes": ["The relaxed crystal is itself among the listed phases, one built by analogy with a form of Tm₅MgRh₆."]}, "run_times": {"relaxation_and_ground_state": ["The learned potential PET-OMat, first guess at the structure, which DFT may not use (12 atoms): 24 s on 4 vCPUs (AMD EPYC).", "r²SCAN single point, 9 runs (12 atoms): from 14 s (243 k-points, light settings) to 33 s (243 k-points, spin-polarised, light settings) on 4 vCPUs (AMD EPYC), summing to 3.6 min.", "r²SCAN single point, 24 runs (spin-polarised): from 10 s (12 atoms, 320 k-points, light settings) to 70 s (48 atoms, 120 k-points, light settings) on 16 vCPUs, summing to 12 min.", "r²SCAN relaxation, 5 runs (spin-polarised): from 17 s (12 atoms, 240 k-points, 4 steps) to 44 s (24 atoms, 135 k-points, 5 steps) on 16 vCPUs (AMD EPYC), summing to 2.4 min.", "r²SCAN single point with band energies (12 atoms, 540 k-points, bands at 210 k-points, spin-polarised): 36 s on 16 vCPUs (AMD EPYC).", "Together these used 4.2 vCPU-hours."]}}